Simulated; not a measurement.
{"formula": "LaSc5Zn6", "space_group": "Immm", "property": "magnetic ordering temperature, exchange couplings and magnons", "method": {"name": "r²SCAN linear response, with a classical Monte Carlo", "program": "The DFT code and UppASD 6.0.2"}, "notes": ["The spins are turned slightly, with all the electrons free to relax, and the energy is mapped on E = −Σ J e·e over pairs of unit vectors, so a positive J favours parallel spins.", "The model leaves out anisotropy, which can hold a collinear order against a small gain.", "The Curie–Weiss temperature is much rougher than an ordering temperature, and can have the wrong sign where couplings compete.", "A coupling's neighbours are the number of such pairs that an atom of its first site has, on average.", "An element's sites are numbered as they come in the structure."], "caution": "Some of these results are doubtful; see the notes after them.", "structure": {"cell": {"a": 4.807, "b": 6.848, "c": 14.421}, "sites": [["La", "2a", 0, 0, 0], ["Sc", "2d", 0.5, 0, 0.5], ["Sc", "4i", 0, 0, 0.3295], ["Sc", "4j", 0.5, 0, 0.1608], ["Zn", "4h", 0, 0.2136, 0.5], ["Zn", "8l", 0, 0.2717, 0.1752]], "relaxed_in": "r²SCAN", "starting_structure": "a calculated one from the Alexandria database"}, "values": {"curie_temperature_K": null, "mean_field_temperature_K": 35, "curie_weiss_temperature_K": 33, "model_keeps_the_order": false, "magnon_bandwidth_meV": null, "mean_spins_with_what_they_induce_μB": {"La": 0.28, "Sc1": 0.18, "Sc3": 0.18}, "chief_couplings": [{"pair": "La–Sc3", "distance_Å": 3.34, "neighbours": 4, "J_meV": 2.63}, {"pair": "La–Sc3", "distance_Å": 5.97, "neighbours": 4, "J_meV": 0.27}, {"pair": "La–Sc1", "distance_Å": 3.42, "neighbours": 2, "J_meV": 1.99}, {"pair": "La–Sc1", "distance_Å": 5.9, "neighbours": 4, "J_meV": 0.09}, {"pair": "Sc1–Sc3", "distance_Å": 4.78, "neighbours": 8, "J_meV": 0.04}, {"pair": "Sc3–Sc3", "distance_Å": 6.68, "neighbours": 2, "J_meV": 0.47}, {"pair": "La–La", "distance_Å": 6.85, "neighbours": 2, "J_meV": -0.45}]}, "ground_state": {"method": "r²SCAN", "program": "dft", "energy_above_hull_meV_per_atom": 52, "magnetic_order": "ferromagnetic", "kind_of_order_is_decided_in_this_method": false}, "notes_on_the_results": {"notes": ["No d or f shell in it has a moment of over 0.25 μB, so the model takes the atoms with the largest moments for its spins. Such moments needn't act as rigid spins, so its temperatures may be far off.", "In this calculation it is a metal.", "All of one atom's couplings add up to: La +14.0, Sc1 +4.79, Sc3 +6.31 meV. The model fades them out between 12 and 24 Å, and each sum is of the faded ones, though the chief couplings are given whole.", "Cooled in UppASD, the model ends in a spiral with a period of about 43 Å, 0.03 meV per spin below this order. That gain is 0.7% of the cooled state's energy. In that state the La–Sc3 pairs at 5.97 Å that are parallel in this order have a mean cosine of +0.55, and the La–Sc3 pairs at 10.13 Å that are parallel in this order have a mean cosine of +0.45.", "In a classical Monte Carlo (UppASD) the cooled state orders at 13 K, against 35 K in mean field. Since that state isn't the collinear order that was calculated, only the mean-field figure, which is nearly the same for both, is given as a value. Moments this small change their size as they turn, which the model leaves out, so the temperatures may be wrong by a factor of two or more.", "The response is on a k-mesh of 384 points, with a smearing of 0.1 eV.", "A metal's distant couplings converge slowly. In our test on 142 metals of up to 16 atoms, by the force theorem, a k-mesh 1.5 times as fine, with the couplings faded out by 36 Å, changed the mean-field temperature by a median 1%. It changed those stiffnesses and magnon speeds that we would give as values by a median 3%, and one in ten by over 14%, and it reversed the order's stability against small turns in 9 of the metals.", "The remaining notes are on the crystal's structure and ground state.", "The magnetic order is undecided, since the lowest states are too close to rank with confidence. DFT often gives a metal weak moments that the real one lacks, so this one's may not be real."]}, "run_times": {"this_property": ["r²SCAN single point (12 atoms, 64 k-points, spin-polarised, light settings): 17 s on 4 vCPUs (AMD EPYC).", "r²SCAN single point with exchange couplings (12 atoms, 384 k-points, spin-polarised): 25 min on 16 vCPUs (Intel Xeon).", "UppASD, classical Heisenberg Monte Carlo temperature scan with the model's ground state (4 spins and 1,889 couplings per cell, supercells of some thousands of spins): 5.1 min on 2 vCPUs (AMD EPYC).", "Together these used 6.7 vCPU-hours."]}}